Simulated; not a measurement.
{"formula": "LaAl2", "space_group": "P6_3/mmc", "property": "orbital make-up of the electronic states", "method": {"name": "r²SCAN, with Löwdin's projections of the states", "program": "our DFT code", "known_error": "In our tests on 61 crystals, our DFT code and VASP agreed within 0.05 eV on a centre and 1 point on a share nine times in ten, but another choice of orbitals often changes a share by 10 to 60% of itself, and typically moves a centre by 0.1 eV, or by 0.3 for an early metal's d and 0.7 for a metal's p."}, "notes": ["Our DFT code projects the states on free atoms' orbitals, made orthogonal by Löwdin's method, and our own script averages over energy, so counts and shares are approximate.", "A shell's centre is the mean energy of the middle 80% of its filled states, over all its element's atoms, and its marks are the means around their 10% and 90% points. Its count includes its share of the bonds, so a formally empty shell has one too.", "Energies are from the Fermi level, and states are counted down to −12 eV, or −17 for La 5d and Al 3p. A shell may have gaps between its marks, so its centre is a mean and needn't be a level. Weight in a distant band can pull a mark far out, and the centre too.", "Densities of states are of both spins, and are converged to about 5%, except beside narrow peaks and in dips. Those at the Fermi level are averaged over about 0.1 eV, so beside a steep edge they take in its tail.", "The rest of the states lies in shells that aren't named, such as most elements' outer s, or in no orbital, as between the atoms. Most metals' empty p shells aren't projected on, so their neighbours' counts and shares take in part of that weight.", "The d shell of La is wide enough to take in part of the neighbours' states, so its weight in the filled states and at the Fermi level can be too high.", "The f shell of La is empty in the free atom, so its count is mixed in from other states, and its weight in the filled states and at the Fermi level depends much on the projection."], "values": {"filled_shells": {"La 5d": {"electrons_per_atom": 2.4, "centre_eV": -1.93, "lower_mark_eV": -5.5, "upper_mark_eV": -0.3}, "La 4f": {"electrons_per_atom": 0.2, "centre_eV": -1.22, "lower_mark_eV": -3.7, "upper_mark_eV": -0.1}, "Al 3p": {"electrons_per_atom": 2.0, "centre_eV": -2.64, "lower_mark_eV": -6.5, "upper_mark_eV": -0.5}}, "states_at_the_fermi_level_per_eV_per_atom": 0.74, "mean_states_per_eV_per_atom_in_ranges_from_the_fermi_level": {"−1.5 to 0 eV": 0.63, "−0.3 to 0 eV": 0.69, "0 to 0.3 eV": 0.52, "0 to 1.5 eV": 0.61}, "shares_at_the_fermi_level_percent": {"La 5d": 46, "Al 3p": 37, "La 4f": 6, "the rest": 11}, "states_at_the_fermi_level_per_eV_per_atom_of_its_element": {"La 5d": 1.02, "La 4f": 0.13, "Al 3p": 0.41}}, "structure": {"cell": {"a": 5.749, "c": 9.435}, "sites": [["La", "4f", "1/3", "2/3", 0.0694], ["Al", "2a", 0, 0, 0], ["Al", "6h", 0.8295, 0.659, 0.25]], "relaxed_in": "r²SCAN", "starting_structure": "a calculated one from the Alexandria database"}, "ground_state": {"method": "r²SCAN", "program": "our DFT code", "energy_above_hull_meV_per_atom": 21, "magnetic_order": "none"}, "notes_on_the_results": {"notes": ["Within 1.5 eV of the Fermi level the density of states, per eV and atom and averaged over about 0.1 eV, is highest (1.00) at the upper end of that range. Within 1.5 eV of the Fermi level it is lowest (0.28) at +0.45 eV.", "The remaining notes are on the crystal's structure and ground state.", "The crystal lies 21 meV per atom above another structure of this formula, one from the Materials Project in space group Fd-3m."]}, "run_times": {"this_property": ["Our DFT code, r²SCAN single point with density of states (12 atoms, 196 k-points, 1,183-point k-mesh for the density of states): 11 s on 16 vCPUs (AMD EPYC)."]}}